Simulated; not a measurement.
{"step": "Ti(CH3)2Cp2* → Ti(cyclo[CCHCHCHCH])(CH3)2(Cp)* + H*", "covered_by": "H*, 24 in the cell, or 13.2 a nm²", "abbreviations": {"Cp": "cyclopentadienyl, C5H5"}, "face": "C54-TiSi₂(111)", "about": "Part of a network of reactions for the thermal atomic layer deposition of TiSi2 on itself. The slab was cut from the crystal at rev-vdW-DF2's lattice (a = 4.805, b = 8.267, c = 8.541 Å), and is 6.9 Å thick, with its lowest 42% of atoms held and Si outermost. In rev-vdW-DF2 it had the lowest surface energy of 26 endings of 9 low-index faces that aren't polar, each in its smallest cell, at chemical potentials midway between those of the film's equilibria with its two neighbouring solids. In rev-vdW-DF2's tests of this slab with Cl, CO and an adatom, a finer k-mesh than the energies' moved an energy of adsorption by up to 0.01 eV (1.1%), a wider cell (where the site was the same) by 0.006 eV (0.5%), and more held layers by 0.04 eV (3.5%), where the percentages are of those energies' mean size. The film is taken to be this form of the crystal, though it may grow in another, or be amorphous.", "method": "Plane-wave PAW DFT in our DFT code. rev-vdW-DF2 made the structures and vibrations, from starts that learned potentials proposed, and r²SCAN+rVV10, optB88-vdW and RPBE are single points on those structures. optB88-vdW is close kin to rev-vdW-DF2, so their agreement shows little. RPBE has no dispersion, so it binds large fragments too weakly, to the slab and to each other. A star marks what is adsorbed. Energies are electronic, with no zero-point energy unless they say so. PET-MAD ran with D3 dispersion. The slab is Ti32Si64, with its lowest 40 atoms held, in a cell of 1.82 nm² by 27.5 Å, with a dipole correction. Its k-mesh is 2×2 shifted for structures and 2×2 shifted for energies, which are extrapolated from a Gaussian smearing of 0.2 eV. Each energy had a search for lower electronic states. rev-vdW-DF2's also tested for a magnet, and the other methods have spin only where it found one. In a bond or a structure the slab's atoms are marked (s) and the layer's (l), and z is from the slab's highest atom under the layer alone. Atoms count as bonded within 1.22 times the sum of their covalent radii plus 0.1 Å, and hollows of different stacking aren't told apart. Wavenumbers are with the slab held still, so by the reduced mass the stretch of a bond to one of its atoms is too low, by up to about half where that atom is much the lighter. The layer is held still too, so the stretch of a heavy atom's bond to one of its light atoms can be several times too low. The layer's copies are spectators, and whatever the equation names is added to them. Every structure has that same count, which stay whole on the slab but are arranged anew, and its energy is taken against the layer alone, as its own search arranged it, which needn't be the lowest way. What is added can squeeze the spectators into the rest of a small cell, which can cost more than on a wide face at this coverage. Only a metal atom that is added, bare or in a complex, may bond to spectators, and not if one of its ligands is their like. Any other bond to one counts as another species, and so as another step. Whether such a layer would form, or last at a process's temperature, isn't tested here. Each reactant and product is at its lowest found, in a cell of its own with the whole layer. But Ti(CH3)2Cp2* was sought by landing the free molecule, so a lower form may lie behind a barrier. A path may pass through such a form, and the values still count from the given one.", "the_layer_alone_in_rev-vdW-DF2": {"copies_by_their_bonds": {"H to 1 Si and 1 Ti": 18, "H to 1 Si": 5, "H to 1 Si and 2 Ti": 1}, "it_rebuilds_the_face": "It moves atoms of the slab by up to about 1.4 Å."}, "search": "The learned potential PET-MAD began 18 scans and 40 guesses with the bonds half made, tried tops in 64 further arrangements of the spectators, and refined the lowest. A further search put DFT's top on the clean face among the spectators. DFT tried only the lowest few paths, and a lower one may exist. Moves between sites, of the spectators too, are taken to be faster than the step.", "known_errors": ["Against 15 barriers of small molecules on Ru, Rh, Ir and NiAl, derived from measurements (three are those of functionals that match molecular beams, one of them RPBE), the mean absolute error was 0.41 eV (46% of the mean size) in rev-vdW-DF2, 0.50 (55%) in r²SCAN+rVV10, 0.35 (39%) in optB88-vdW and 0.16 (18%) in RPBE. On average rev-vdW-DF2 put the 7 from the gas 0.56 eV (77%) too low, the 5 splittings on the surface 0.29 eV (31%) too low and the 3 recombinations 0.28 eV (22%) too high. In rev-vdW-DF2, 29 differences between them of over 0.2 eV (0.87 on average) were 58% off, and 86% had the right sign. So rev-vdW-DF2 missed our pass mark (0.2 eV and 25%, with differences under 50% off and 85% right in sign). RPBE met it. Trends between faces are barely tested. No measured case had a halogen, a precursor or a large ligand, or was on Mo or a silicide.", "In all 26 whole reactions that were checked against tabulated enthalpies (of metal halides, carbonyls and RuO₄), all four methods put the way from the gaseous precursor to the film too far uphill, by a mean 1.6 to 1.9 eV a molecule (47% to 57% of the mean size). Their spread doesn't show this error, and how it's shared among the steps is unknown.", "That check is of clean faces. Among spectators only two values were checked, water's binding among O on Ru and CO's barrier to burning among O on Rh (with 0.44 of a layer, against the measured 0.5), and the mean absolute error was 0.18 eV (20% of the mean size) in rev-vdW-DF2, 0.33 (37%) in r²SCAN+rVV10, 0.18 (21%) in optB88-vdW and 0.27 (30%) in RPBE. These are too few for a pass.", "A lower arrangement may exist. A fragment that is no step's reactant has seldom had such a start.", "Of 161 random states and tops on covered faces, a search twice as long from another seed found one lower by over 0.1 eV for 29 (18%), by 1.12 eV at most, and only a higher one for 25. It found one for 1 of the 2 that had none.", "In 14 random cases with no spin in the narrower cells, VASP's r²SCAN+rVV10 gave the saddles' heights over their two ends within 0.008 eV of this program's on average (1.0% of their mean size), and 0.04 eV at worst."], "outcome": "The top is a saddle that was converged on DFT's forces, with a negative curvature along its mode. DFT relaxations from its two sides gave the structures before and after it. Those could stop at 0.05 eV/Å, so either may be a shelf and no true minimum.", "top_above_the_reactants_eV": {"covered": {"r²SCAN+rVV10": 1.75, "optB88-vdW": 1.74, "RPBE": 2.1}, "clean": {"rev-vdW-DF2": 0.97, "r²SCAN+rVV10": 1.1, "optB88-vdW": 1.14, "RPBE": 1.58}}, "top_above_the_free_molecule_eV": {"covered": {"r²SCAN+rVV10": 1.1, "optB88-vdW": 0.91, "RPBE": 2.5, "signs": "agree"}, "clean": {"rev-vdW-DF2": 0.3, "r²SCAN+rVV10": 0.39, "optB88-vdW": 0.33, "RPBE": 1.95}}, "rise_of_the_top_from_the_clean_face_eV": {"optB88-vdW": 0.58, "RPBE": 0.55, "signs": "agree"}, "rates": {"about": "By transition-state theory, at kT/h over the highest in free energy of the top and the two sides, with no tunnelling, diffusion or count of equivalent paths. Where two fragments meet, a constant is per site, and is to be multiplied by both coverages. The adsorbate's atoms vibrate harmonically on a rigid slab, with imaginary modes and those under 50 cm⁻¹ raised to that, which understates the entropy of what is loosely bound. They leave out the layer's own vibrations and the entropy of its arrangements. The products apart have no energy here, so no rise to them is counted.", "°C": [200, 300, 400], "forward": {"rev-vdW-DF2_zero_point_change_to_the_top_eV": -0.18, "rev-vdW-DF2_prefactor_over_the_top_at_300_°C_per_s": "6.8e+11", "log10_rate_constant_per_s": {"rev-vdW-DF2": [-3.8, -1.1, 0.9], "r²SCAN+rVV10": [-4.9, -2.0, 0.1], "optB88-vdW": [-4.8, -1.9, 0.2], "RPBE": [-8.6, -5.0, -2.5], "range": [4.8, 3.9, 3.4], "range_without_RPBE": [1.1, 0.9, 0.8]}}, "from_the_gas": {"about": "Of an ideal gas that is trapped at every collision, and then either leaves or takes this step, on 15 sites a nm². It assumes a free way to where the path begins, which may be a ready hole in the layer, so the real chance may be orders of magnitude lower.", "collisions_per_site_and_s_at_10_Pa": [5600.0, 5100.0, 4700.0], "log10_chance_per_collision_if_the_way_in_is_free": {"rev-vdW-DF2": [-14.7, -12.9, -11.6], "r²SCAN+rVV10": [-15.7, -13.8, -12.4], "optB88-vdW": [-13.7, -12.1, -11.0], "RPBE": [-30.6, -26.1, -22.9], "range": [16.9, 14.0, 11.9], "range_without_RPBE": [2.0, 1.7, 1.4]}}}, "in_rev-vdW-DF2": {"apart": {"Ti(CH3)2Cp2*": "it lies clear of the slab", "H*": "H to 1 Si"}, "along_the_path": {"before": {"eV_against_the_top_on_the_structures_mesh": -1.14, "parting_C22–H23_Å": 1.09, "bonded": "no bond to the slab"}, "top": {"eV_against_the_top_on_the_structures_mesh": 0.0, "parting_C22–H23_Å": 1.57, "bonded": "C to 1 Si; H to 1 Si"}, "after": {"eV_against_the_top_on_the_structures_mesh": -1.05, "parting_C22–H23_Å": 3.32, "bonded": "C to 1 Si; H to 1 Si"}}, "at_the_top": {"bonds_to_the_slab_Å": {"C22–Si(s)": [1.97], "H23–Si(s)": [1.82]}, "own_bonds_Å": {"Ti1–C2": 2.17, "Ti1–C6": 2.16, "Ti1–C10": 2.36, "Ti1–C12": 2.38, "C10–C12": 1.42, "Ti1–C14": 2.42, "C12–C14": 1.42, "Ti1–C16": 2.43, "C14–C16": 1.42, "Ti1–C18": 2.4, "C10–C18": 1.42, "C16–C18": 1.41, "Ti1–C20": 2.4, "Ti1–C22": 2.51, "C20–C22": 1.46, "Ti1–C24": 2.47, "C22–C24": 1.44, "Ti1–C26": 2.41, "C24–C26": 1.41, "Ti1–C28": 2.4, "C20–C28": 1.41, "C26–C28": 1.42}, "bader_charge_e": -0.6, "bader_charges_e": {"Ti1": 1.71, "C2": -0.36, "C6": -0.38, "C10": -0.16, "C12": -0.15, "C14": -0.11, "C16": -0.11, "C18": -0.12, "C20": -0.14, "C22": -0.67, "C24": -0.12, "C26": -0.13, "C28": -0.1}, "work_function_eV": {"the_layer_alone": 4.49, "with_it": 4.29}, "wavenumbers_cm-1": "1258i 31 39 56 67 72 90 136 150 163 189 208 220 231 244 251 268 293 301 314 358 400 449 475 534 547 582 592 596 623 665 691 791 792 802 807 811 828 832 835 837 862 876 885 901 904 992 1012 1017 1027 1044 1055 1059 1061 1107 1109 1125 1135 1181 1252 1284 1356 1369 1370 1384 1395 1399 1404 1413 1417 1433 1435 2923 2930 2999 3007 3018 3025 3123 3126 3131 3131 3139 3144 3152 3159 3160", "to_the_nearest_spectators_Å": ["H11–H(l) 2.09", "H23–H(l) 2.29", "H9–H(l) 2.32"]}}, "notes": ["In RPBE the reactant lies above the free molecule at this structure, so barriers and rates from that state mean little there."], "notes_on_the_results": {"doubts": ["Ti(CH3)2Cp2*, with the layer, moves an atom of the slab by about 1.36 Å, so it doesn't simply lie on the face as that was cut.", "H*, with the layer, moves an atom of the slab by about 1.39 Å, so it doesn't simply lie on the face as that was cut.", "The top, with the layer, moves an atom of the slab by about 1.44 Å, so it doesn't simply lie on the face as that was cut."]}, "run_times": ["a search for a fragment's layers with the learned potential PET-MAD (139 atoms): 2,913 s on 16 vCPUs (AMD EPYC).", "anneals by molecular dynamics, and relaxations with a learned potential, and not DFT (120 atoms): 164 s on one shared H100.", "relaxations with a learned potential, and not DFT (120 atoms): 1 s on one shared H100.", "rev-vdW-DF2 relaxation of a slab in our DFT code, 5 runs (120 atoms): 75 to 134 s each on 16 vCPUs (AMD EPYC, Intel Xeon).", "rev-vdW-DF2 single point on a slab in our DFT code, with a search for lower electronic states, 4 runs (120 to 149 atoms): 47 to 501 s each on 16 vCPUs (AMD EPYC, Intel Xeon).", "a search for a fragment's poses with the learned potential PET-MAD (125 atoms): 930 s on 16 vCPUs (AMD EPYC).", "a search for a step's saddles with the learned potential PET-MAD, 3 runs (125 to 149 atoms): 1,558 to 2,650 s each on 16 vCPUs (AMD EPYC, Intel Xeon).", "a search for a fragment's poses among spectators with the learned potential PET-MAD (149 atoms): 1,101 s on 16 vCPUs (AMD EPYC).", "rev-vdW-DF2 search for a saddle and its ends in our DFT code, with the learned potential PET-MAD choosing the steps, 2 runs (149 atoms): 1,662 to 1,802 s each on 16 vCPUs (AMD EPYC, Intel Xeon).", "r²SCAN+rVV10 single point on a slab in our DFT code, with a search for lower electronic states, 2 runs (120 to 149 atoms): 112 to 116 s each on 16 vCPUs (AMD EPYC).", "optB88-vdW single point on a slab in our DFT code, with a search for lower electronic states, 2 runs (120 to 149 atoms): 78 to 147 s each on 16 vCPUs (Intel Xeon).", "RPBE single point on a slab in our DFT code, with a search for lower electronic states, 2 runs (120 to 149 atoms): 38 to 44 s each on 16 vCPUs (Intel Xeon).", "rev-vdW-DF2 force constants of an adsorbate by finite differences in our DFT code, 5 runs (149 atoms): 780 to 2,456 s each on 16 vCPUs (AMD EPYC, Intel Xeon)."]}